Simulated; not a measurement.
{"formula": "ZnBeSe2", "space_group": "Cm", "property": "relaxed structure and formation energy", "method": {"name": "r²SCAN", "program": "dft", "known_error": "On compounds other than oxides and halides in our tests, it missed measured formation enthalpies by 0.06 eV per atom and volumes by 1.6% on average. Its competing phases and elements may have used any of our builds. Put on one zero, their energies agreed within 0.13 meV per atom in nine of ten, but about one magnetic run in fifty ended in another state."}, "notes": ["A learned potential took the relaxation's first steps, and DFT finished it. No distortion of lower symmetry was looked for, except any that an order of spins or orbitals brings, so the crystal may be unstable against one.", "The hull is built from a list of measured and predicted phases of these elements, in the same method. Most of those were relaxed by a learned potential and then loosely by DFT, which in a few left the potential's cell as it was.", "A label such as Zn1 counts that element's sites, in the structure's order.", "The formation energy is relative to hcp Zn, hcp Be and trigonal Se.", "Our list of phases has no other structure of this formula, so none was compared.", "The gap in r²SCAN is typically 20 to 30% too narrow, by our tests."], "values": {"formation_energy_eV_per_atom": -0.858, "energy_above_hull_meV_per_atom": 36, "cohesive_energy_eV_per_atom": 3.44, "band_gap_eV": 3.02, "gap_is_direct": true, "least_direct_gap_eV": 3.02, "density_g_per_cm3": 4.84, "volume_Å3_per_atom": 19.91, "magnetic_order": "none", "dimensions_of_bonding": 3, "is_polar": true, "nearest_neighbours_Å": {"Be–Se": 2.22, "Zn–Se": 2.41}, "neighbours": {"Zn1 and Zn2": "4 Se at 2.41 to 2.45 Å [ZnSe₄ tetrahedron, angles 102 to 114°]", "Be1 and Be2": "4 Se at 2.22 to 2.30 Å [BeSe₄ tetrahedron, angles 106 to 117°]", "Se1 and Se3": "2 Be at 2.27 to 2.28 Å and 2 Zn at 2.43 Å", "Se2": "3 Be at 2.30 Å and 1 Zn at 2.45 Å", "Se4": "1 Be at 2.22 Å and 3 Zn (2 at 2.41 and 1 at 2.42 Å)"}, "shortest_distances_of_other_pairs_Å": {"Zn–Zn": 3.75, "Be–Be": 3.78, "Zn–Be": 3.81}, "lowest_mixture_of_other_formulas": [{"formula": "BeSe", "space_group": "F-43m", "share_of_atoms": 0.5, "formation_energy_eV_per_atom": -0.939, "structure_is_from": "the Materials Project"}, {"formula": "ZnSe", "space_group": "F-43m", "share_of_atoms": 0.5, "formation_energy_eV_per_atom": -0.851, "structure_is_from": "the Materials Project"}], "energy_above_that_mixture_meV_per_atom": 36}, "structure": {"cell": {"a": 14.188, "b": 3.81, "c": 6.641, "beta": 117.47}, "sites": [["Zn", "2a", 0, 0, 0], ["Zn", "2a", 0.2423, 0, 0.9102], ["Be", "2a", 0.4933, 0, 0.4895], ["Be", "2a", 0.7495, 0, 0.4188], ["Se", "2a", 0.0499, 0, 0.6962], ["Se", "2a", 0.3108, 0, 0.3231], ["Se", "2a", 0.5685, 0, 0.2525], ["Se", "2a", 0.8082, 0, 0.7921]], "relaxed_in": "r²SCAN", "before_relaxation": {"source": "a calculated one from the Alexandria database", "space_group": "Cm", "cell": {"a": 14.288, "b": 3.838, "c": 6.699, "beta": 117.43}, "sites": [["Zn", "2a", 0, 0, 0], ["Zn", "2a", 0.2413, 0, 0.9094], ["Be", "2a", 0.4924, 0, 0.4882], ["Be", "2a", 0.7494, 0, 0.4191], ["Se", "2a", 0.0483, 0, 0.6927], ["Se", "2a", 0.3104, 0, 0.3239], ["Se", "2a", 0.5688, 0, 0.2546], ["Se", "2a", 0.8076, 0, 0.7902]]}}, "notes_on_the_results": {"notes": ["Through its 4 Se, each Zn shares corners with 5 Zn (Zn–Se–Zn 101 to 109°) and 7 Be. Through its 4 Se, each Be shares corners with 7 Zn and 5 Be (Be–Se–Be 111 to 117°).", "No moments survive from a start with parallel spins.", "The band gap is direct, at Γ."]}, "run_times": {"relaxation_and_ground_state": ["The learned potential PET-MAD, first guess at the structure, which DFT may not use (8 atoms): 11 s on 4 vCPUs (Intel Xeon).", "r²SCAN single point, 2 runs (8 atoms): 13 s (60 k-points, spin-polarised) and 18 s (240 k-points) on 4 vCPUs (AMD EPYC).", "r²SCAN relaxation (8 atoms, 60 k-points, 4 steps): 12 s on 4 vCPUs (AMD EPYC).", "r²SCAN single point with band energies, 2 runs (8 atoms, 60 k-points): 4 s (bands at 13 k-points) and 21 s (bands at 112 k-points) on 4 vCPUs (AMD EPYC).", "Together these used 5.3 vCPU-minutes."]}}